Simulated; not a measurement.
{"formula": "Pb2IF3", "space_group": "Cmcm", "property": "relaxed structure and formation energy", "method": {"name": "r²SCAN", "program": "dft", "known_error": "On layered and molecular crystals in our tests, it missed measured formation enthalpies by 0.09 eV per atom on average, and without dispersion forces made volumes 4% too large. Its competing phases and elements may have used any of our builds. Put on one zero, their energies agreed within 0.13 meV per atom in nine of ten, but about one magnetic run in fifty ended in another state."}, "notes": ["A learned potential took the relaxation's first steps, and DFT finished it. No distortion of lower symmetry was looked for, except any that an order of spins or orbitals brings, so the crystal may be unstable against one.", "The values with spin–orbit coupling rest on a further run, with no atom moved. All the others leave it out. In our tests on four compounds of Pb, formation energies lay 0.12 eV per atom below measured enthalpies on average without the coupling, and 0.03 below with it.", "The hull is built from a list of measured and predicted phases of these elements, in the same method. Most of those were relaxed by a learned potential and then loosely by DFT, which in a few left the potential's cell as it was.", "Without spin–orbit coupling, which lowers free atoms of Tl, Pb, Bi and Po, the cohesive energy is too high.", "A label such as F1 counts that element's sites, in the structure's order.", "The formation energy is relative to fcc Pb, solid I₂ and F₂ molecules.", "Our list of phases has no other structure of this formula, so none was compared.", "Without spin–orbit coupling, the gap in r²SCAN of a halide of Tl or Pb is typically about 10% too narrow.", "With spin–orbit coupling a gap in r²SCAN is usually too narrow, so it needn't be nearer the real one than the gap without."], "values": {"formation_energy_eV_per_atom": -2.081, "energy_above_hull_meV_per_atom": 40, "cohesive_energy_eV_per_atom": 3.67, "band_gap_eV": 3.47, "gap_is_direct": true, "least_direct_gap_eV": 3.47, "density_g_per_cm3": 6.72, "volume_Å3_per_atom": 24.63, "magnetic_order": "none", "formation_energy_with_spin_orbit_eV_per_atom": -1.966, "band_gap_with_spin_orbit_eV": 2.91, "least_direct_gap_with_spin_orbit_eV": 3.01, "dimensions_of_bonding": 2, "is_polar": false, "nearest_neighbours_Å": {"Pb–F": 2.23, "I–F": 3.68}, "neighbours": {"Pb": "4 F (1 at 2.23, 1 at 2.32 and 2 at 2.41 Å) and 2 I at 3.69 Å [2 more I at 3.91 Å]", "I": "2 F at 3.68 Å and 4 Pb at 3.69 Å", "F1": "2 Pb at 2.23 Å (130° apart)", "F2": "3 Pb (1 at 2.32 and 2 at 2.41 Å)"}, "shortest_distances_of_other_pairs_Å": {"Pb–Pb": 3.92}, "lowest_mixture_of_other_formulas": [{"formula": "Pb3IF5", "space_group": "P4_2/mnm", "share_of_atoms": 0.75, "formation_energy_eV_per_atom": -2.272, "structure_is_by_analogy": true}, {"formula": "PbIF", "space_group": "P4/nmm", "share_of_atoms": 0.25, "formation_energy_eV_per_atom": -1.671, "structure_is_from": "the Materials Project"}], "energy_above_that_mixture_meV_per_atom": 40}, "structure": {"cell": {"a": 4.41, "b": 14.537, "c": 9.222}, "sites": [["Pb", "8f", 0, 0.1403, 0.0316], ["I", "4c", 0, 0.4916, 0.25], ["F", "4c", 0, 0.2054, 0.25], ["F", "8f", 0, 0.2937, 0.5382]], "relaxed_in": "r²SCAN", "before_relaxation": {"source": "a calculated one from the Alexandria database", "space_group": "Cmcm", "cell": {"a": 4.451, "b": 14.81, "c": 9.473}, "sites": [["Pb", "8f", 0, 0.1406, 0.0343], ["I", "4c", 0, 0.4924, 0.25], ["F", "4c", 0, 0.2041, 0.25], ["F", "8f", 0, 0.2945, 0.5352]]}}, "notes_on_the_results": {"notes": ["Through its 2 I and 4 F, Pb shares a face with 1 Pb, edges with 4 Pb, and corners with 2 Pb (Pb–I–Pb 108°).", "The strongest bonds, judged by their lengths, form layers, and the shortest contact between those is Pb–I at 3.91 Å.", "The relaxed crystal is itself among the listed phases, one built by analogy.", "No moments survive from a start with parallel spins.", "The band gap is direct, at Γ. The valence bands are as high at the zone-boundary point k = (0, 1, 0), to within 0.01 eV. Here k is in the reciprocal axes of the conventional cell."]}, "run_times": {"relaxation_and_ground_state": ["The learned potential PET-MAD, first guess at the structure, which DFT may not use (12 atoms): 18 s on 4 vCPUs (Intel Xeon).", "r²SCAN single point, 2 runs (12 atoms): 6 s (24 k-points) and 10 s (45 k-points, spin-polarised) on 4 vCPUs (Intel Xeon).", "r²SCAN relaxation (12 atoms, 45 k-points, 7 steps): 24 s on 4 vCPUs (Intel Xeon).", "r²SCAN relaxation (12 atoms, 144 k-points, 2 steps): 7 s on 16 vCPUs (Intel Xeon).", "r²SCAN single point with band energies (12 atoms, 45 k-points, bands at 62 k-points): 9 s on 16 vCPUs (Intel Xeon).", "r²SCAN single point with band energies (12 atoms, 45 k-points, bands at 8 k-points): 8 s on 4 vCPUs (Intel Xeon).", "r²SCAN+SOC single point with band energies, 2 runs (12 atoms, 24 k-points): 8 s (bands at 12 k-points) and 8 s (with a search for the band edges over many further k-points) on 16 vCPUs (Intel Xeon).", "Together these used 13 vCPU-minutes."]}}